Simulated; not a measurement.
{"formula": "Rb2HgTiS4", "space_group": "Fddd", "property": "electric field gradients and quadrupole couplings", "method": {"name": "r²SCAN+rVV10", "program": "dft", "known_error": "These runs use's own PAW data, which differ from the ground state's."}, "notes": ["The gradients are for atoms at rest. Vzz is the tensor's principal value of largest size. A coupling is the size of eQVzz/h, for the isotope's tabulated quadrupole moment Q (Stone, IAEA, INDC(NDS)-0833, 2021).", "Spin–orbit coupling is left out, which can move the gradients at and beside Hg. In our tests it moved some heavy elements' by next to nothing, and Bi's in Bi₂Se₃ by over half.", "We haven't compared a gradient at Hg with measurement, so the known error doesn't cover it.", "The remaining notes are on the crystal's structure and ground state.", "The gap in r²SCAN+rVV10 is typically 20 to 30% too narrow, by our tests."], "values": {"sites": {"Rb": {"Vzz_1e21_V_per_m2": 3.82, "asymmetry": 0.7, "isotope": "87Rb", "quadrupole_coupling_size_MHz": 12.3, "highest_NQR_line_MHz": 6.64}, "Hg": {"Vzz_1e21_V_per_m2": -17.2, "asymmetry": 0.29, "Vzz_axis": "along a", "isotope": "201Hg", "quadrupole_coupling_size_MHz": 161, "highest_NQR_line_MHz": 81.7}, "Ti": {"Vzz_1e21_V_per_m2": 1.39, "asymmetry": 0.48, "isotope": "49Ti", "quadrupole_coupling_size_MHz": 8.31, "highest_NQR_line_MHz": 1.74}, "S": {"Vzz_1e21_V_per_m2": 9.36, "asymmetry": 0.23, "isotope": "33S", "quadrupole_coupling_size_MHz": 15.7, "highest_NQR_line_MHz": 7.92}}}, "structure": {"origin_choice": 2, "cell": {"a": 5.889, "b": 13.465, "c": 23.457}, "sites": [["Rb", "16g", 0.125, 0.125, 0.3029], ["Hg", "8a", 0.125, 0.125, 0.125], ["Ti", "8b", 0.125, 0.125, 0.625], ["S", "32h", 0.0918, 0.2739, 0.8189]], "relaxed_in": "r²SCAN+rVV10", "starting_structure": "a calculated one from the Alexandria database"}, "ground_state": {"method": "r²SCAN+rVV10", "program": "dft", "energy_above_hull_meV_per_atom": 50, "magnetic_order": "none"}, "run_times": {"this_property": ["r²SCAN+rVV10 single point with electric field gradients (16 atoms, 120 k-points): 58 s on 4 vCPUs (Intel Xeon)."]}}